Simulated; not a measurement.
{"formula": "Zr3Ru2Si4", "space_group": "C2/m", "property": "optical response and colour of a metal", "method": {"name": "r²SCAN", "program": "dft", "known_error": "In our tests on 21 metals, its reflectance near 633 nm missed the measured one by 4 percentage points in the median, but by 19 to 28 in copper, TiN and AuAl₂, and in an earlier test by 38 in VN."}, "notes": ["The spectrum is that of independent particles, without local fields or spin–orbit coupling. The free electrons' damping isn't calculated, but taken as 0.1 eV. The transitions between bands are smeared by 0.1 eV, and their lifetimes, which would smooth peaks and dips, are left out.", "A reflectance is a flat surface's at normal incidence, and the colour is that of its mirror reflection in daylight. They and ε are means over polarisations. The film is free-standing and has that mean ε, and the sunlight is AM1.5G. The sphere is far smaller than the wavelength, and a value for a range is a mean over photon energy.", "The lowest plasmon is taken as the first energy at which ε₁ rises through zero with an ε₂ under 2, or under 5 if that zero is sharp. The strongest peak of energy loss can lie far higher. Over 8 eV ε₁ often grazes zero, so the plasmon can be many eV wide, and another zero could have counted. Its energy hasn't been tested against measurement."], "structure": {"cell": {"a": 10.169, "b": 4.018, "c": 7.714, "beta": 110.24}, "sites": [["Zr", "2a", 0, 0, 0], ["Zr", "4i", 0.3765, 0, 0.3033], ["Ru", "4i", 0.3155, 0, 0.6435], ["Si", "4i", 0.0862, 0, 0.4057], ["Si", "4i", 0.2814, 0, 0.9295]], "relaxed_in": "r²SCAN", "starting_structure": "a calculated one from the Alexandria database"}, "values": {"unscreened_plasma_energy_of_free_electrons_eV": 3.07, "least_unscreened_plasma_energy_over_polarisations_eV": 2.09, "polarisation_of_plasmon_and_onset": "in the direction in which the crystal conducts best", "lowest_plasmon_eV": 19.25, "interband_onset_eV": null, "reflectance_percent": {"450 nm": 48, "550 nm": 50, "633 nm": 52, "650 nm": 53}, "permittivity_at_633_nm": {"ε1": 3.5, "ε2": 21}, "interband_ε2": {"0.5 eV": 54, "0.75 eV": 43, "1 eV": 30, "1.25 eV": 25, "1.5 eV": 23, "2 eV": 20, "3 eV": 15, "5 eV": 11}, "colour_CIELAB": {"L*": 76, "a*": 1, "b*": 2, "C*": 2}, "sunlight_absorbed_by_an_opaque_piece_percent": 46, "daylight_through_a_10_nm_film_percent": 24, "width_of_hyperbolic_range_eV": 0.0, "absorption_of_a_small_sphere_in_water_um2_per_um3": {"400 to 700 nm": 13, "700 to 1350 nm": 5.1}, "mean_interband_ε2_from_800_to_2500_nm": 33}, "ground_state": {"method": "r²SCAN", "program": "dft", "energy_above_hull_meV_per_atom": 76, "magnetic_order": "none"}, "notes_on_the_results": {"notes": ["The free electrons' plasma energy is 3.07 eV (3.7 at 5° from a, 3.2 along b and 2.1 nearly perpendicular to the ab plane). The plasmon is given for light polarised in the direction in which the crystal conducts best. That polarisation's ε₁ first rises through zero at 1.14 eV, but with an ε₂ of 25 that is too damped to count as a plasmon. The lowest zero that is sharp, or has little loss, is the plasmon at 19.25 eV.", "For light polarised in the direction in which the crystal conducts best, the ε₂ of the transitions between bands is already over 1 at 0.3 eV, the lowest energy that is looked at, so no onset is given. A clear window, in which it stays under 1 just above the plasmon, is looked for only where the plasmon lies under 5 eV.", "The absorption of a small sphere of it in water has no strong, clear peak between 0.5 and 5 eV, but rises to 42 μm² per μm³ by 5 eV. The sphere's plasmon needs ε₁ near −3.5 and a small ε₂.", "From 0.3 eV, the lowest energy that is looked at, to 1.19 eV, ε₁ is negative for one polarisation and positive for another, and that is the widest of several such stretches. But to count as hyperbolic it has to be larger in size than ε₂ in both, and no such range is 0.05 eV wide. Within that stretch it comes nearest at 0.58 eV, where ε is −32 + 51i at 9° from a and 19 + 46i nearly perpendicular to the ab plane."]}, "run_times": {"this_property": ["r²SCAN single point with independent-particle optics (9 atoms, 480 k-points, 240-point k-mesh for the optics, 114 bands, k·p interpolation between the k-points): 22 s on 16 vCPUs (AMD EPYC)."]}}